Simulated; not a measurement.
{"formula": "Cd5PoS4", "space_group": "I-4m2", "property": "refractive index and optical absorption", "method": {"name": "r²SCAN+rVV10 by independent particles, moved to HSE06's gap, without excitons, local fields, phonons or spin–orbit coupling", "program": "dft", "known_error": "In our test on PbTe, whose gap spin–orbit coupling nearly closes, this method falsely made it a solar cell of 28% efficiency."}, "notes": ["The onsets share the error of HSE06's gap. We have no test against measurement on compounds of Po or At, and in our tests on 56 of Tl, Pb or Bi, HSE06 without spin–orbit coupling missed the measured gap by 0.5 eV on average, and was usually too wide.", "The remaining notes are on the crystal's structure and ground state.", "Nearly all the compounds of Po from which the hull is built are copies of like elements' compounds, so a missing competing phase is likelier than usual.", "Without spin–orbit coupling, the gap in r²SCAN+rVV10 of a compound of Pb, Bi or Po can be far wider than the real one, as it is in PbTe and Bi₂Te₃.", "With spin–orbit coupling a gap in r²SCAN+rVV10 is usually too narrow, so it needn't be nearer the real one than the gap without."], "caution": "Some of these results are doubtful; see the notes after them.", "structure": {"cell": {"a": 4.279, "c": 29.746}, "sites": [["Cd", "2a", 0, 0, 0], ["Cd", "4e", 0, 0, 0.1867], ["Cd", "4e", 0, 0, 0.4072], ["Po", "2c", 0, 0.5, 0.25], ["S", "4f", 0, 0.5, 0.0464], ["S", "4f", 0, 0.5, 0.6395]], "relaxed_in": "r²SCAN+rVV10", "starting_structure": "a guess, made by putting other elements into another crystal's structure, with its cell estimated from like compounds, by learned potentials and a fit to DFT's volumes"}, "values": {"refractive_index_at_long_wavelengths": 2.6, "electronic_permittivity": 6.76, "refractive_index_at_589_nm": 2.67, "refractive_index_at_589_nm_by_polarisation": {"across c": 2.64, "along c": 2.72}, "birefringence_at_long_wavelengths": 0.105, "birefringence_at_589_nm": 0.086, "abbe_number": null, "onset_of_direct_absorption_at_1_per_μm_eV": 0.78, "onset_above_band_gap_eV": 0.22, "onset_of_direct_absorption_at_10_per_μm_eV": 2.57, "direct_absorption_at_589_nm_per_μm": 5.1, "efficiency_of_an_ideal_solar_cell_0.5_μm_thick_by_direct_absorption_percent": 14.4}, "ground_state": {"method": "r²SCAN+rVV10", "program": "dft", "energy_above_hull_meV_per_atom": 35, "magnetic_order": "none"}, "notes_on_the_results": {"notes": ["Spin–orbit coupling takes much of HSE06's gap, so this spectrum, which lacks it, may be far from the real one.", "Every transition is moved up by 0.41 eV, which makes the least direct gap 0.74 eV, as in HSE06. The band gap in HSE06 is 0.56 eV, and without phonons nothing is absorbed between the two.", "The transition across r²SCAN+rVV10's least direct gap, at Γ, is allowed: its Kane energy 2|p|²/m is 2.64 eV, as a mean over polarisations (4.0 across c and 0.00 along c). That is summed over the 2 transitions within about 0.03 eV of the lowest.", "Some polarisation reaches 1 per μm at 0.76 eV, and at 1.49 eV all of them do, a spread of 0.73 eV. By axis, it is first reached at 0.76 eV across c and 1.49 eV along c.", "Up to 8 eV, the mean ε₂, smoothed by 0.1 eV, has peaks of 9.0 at 6.3 eV and 6.6 at 7.5 eV.", "Light of 589 nm lies above the direct gap, so the index there is the real part of a complex one, which we haven't tested and which can change fast with the wavelength. The mean index rises by 0.1044 from 656 to 486 nm, for an Abbe number of 16.0, which doesn't count, since the crystal absorbs at or near those wavelengths.", "Sunlight (AM1.5G) offers 64.3 mA/cm² above the band gap of 0.56 eV, of which a film 500 nm thick on a mirror, with no reflection at its front, absorbs 53.9 by direct transitions. With only the radiative loss of a perfect absorber with that gap, a film's efficiency would be 14.4%. That is as uncertain as the absorption near the edge.", "The shift exceeds the gap that it corrects, so the strength of the absorption near the edge is uncertain. If p, d or f levels of Po form a band edge, spin–orbit coupling mixes them, which can shrink the spread between polarisations.", "Spin–orbit coupling, which is left out, narrows the least direct gap by 0.68 eV, and may move the onsets by as much. The absorption at 589 nm could then be much stronger. A solar cell's efficiency could be far from this one.", "Spin–orbit coupling may invert these bands, which would make this spectrum's edge false."]}, "run_times": {"this_property": ["HSE06 single point with band energies, 2 runs (10 atoms, 81 k-points): 44 s (bands at 2 k-points) and 75 s (bands at 3 k-points) on 16 vCPUs (Intel Xeon).", "r²SCAN+rVV10 single point with independent-particle optics, 2 runs (10 atoms, 128 k-points): 76 s (1 k-point for the optics, 14 empty bands) and 14 min (50 empty bands, k·p interpolation between the k-points) on 4 vCPUs (Intel Xeon).", "Together these used 92 vCPU-minutes."]}}